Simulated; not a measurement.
{"formula": "Cs2KAcCl6", "space_group": "P2_1/c", "property": "electric field gradients and quadrupole couplings", "method": {"name": "r²SCAN+rVV10", "program": "dft", "known_error": "In our tests on 74 crystals, 83 quadrupole couplings of various elements lay typically 10% from the measured ones, and within 25% four times in five, though small ones can be far off."}, "notes": ["The gradients are for atoms at rest. Vzz is the tensor's principal value of largest size. A coupling is the size of eQVzz/h, for the isotope's tabulated quadrupole moment Q (Stone, IAEA, INDC(NDS)-0833, 2021). A site's number counts its element's sites in the structure's order.", "We haven't compared a gradient at Ac with measurement, so the known error doesn't cover it.", "The values leave out spin–orbit coupling.", "The remaining notes are on the crystal's structure and ground state.", "The gap of a halide in r²SCAN+rVV10 is typically 25 to 35% too narrow, by our tests."], "caution": "Some of these results are doubtful; see the notes after them.", "structure": {"cell": {"a": 7.815, "b": 8.325, "c": 13.683, "beta": 123.83}, "sites": [["Cs", "4e", 0.2259, 0.0685, 0.7498], ["K", "2a", 0, 0, 0], ["Ac", "2d", 0.5, 0, 0.5], ["Cl", "4e", 0.1552, 0.1884, 0.4552], ["Cl", "4e", 0.2658, 0.7099, 0.4513], ["Cl", "4e", 0.3494, 0.0275, 0.2562]], "relaxed_in": "r²SCAN+rVV10", "starting_structure": "a calculated one from the Alexandria database"}, "values": {"sites": {"Cs": {"Vzz_1e21_V_per_m2": -2.62, "asymmetry": 0.32, "isotope": "133Cs", "quadrupole_coupling_size_MHz": 0.217, "highest_NQR_line_MHz": 0.046}, "K": {"Vzz_1e21_V_per_m2": 0.44, "asymmetry": 0.41, "isotope": "39K", "quadrupole_coupling_size_MHz": 0.637, "highest_NQR_line_MHz": 0.327}, "Ac": {"Vzz_1e21_V_per_m2": 2.03, "asymmetry": 0.79}, "Cl1": {"Vzz_1e21_V_per_m2": 1.27, "asymmetry": 0.81, "Vzz_axis": "towards a neighbouring Ac", "isotope": "35Cl", "quadrupole_coupling_size_MHz": 2.51, "highest_NQR_line_MHz": 1.39}, "Cl2": {"Vzz_1e21_V_per_m2": 1.6, "asymmetry": 0.81, "Vzz_axis": "towards a neighbouring Ac", "isotope": "35Cl", "quadrupole_coupling_size_MHz": 3.16, "highest_NQR_line_MHz": 1.74}, "Cl3": {"Vzz_1e21_V_per_m2": 1.32, "asymmetry": 0.6, "Vzz_axis": "towards a neighbouring Ac", "isotope": "35Cl", "quadrupole_coupling_size_MHz": 2.61, "highest_NQR_line_MHz": 1.38}}}, "ground_state": {"method": "r²SCAN+rVV10", "program": "dft", "energy_above_hull_meV_per_atom": 46, "magnetic_order": "none"}, "notes_on_the_results": {"notes": ["By Löwdin's projections, Cl1's p orbital along the axis of Vzz holds 1.82 electrons, and the two across it 1.84 each on average; Cl2's p orbital along the axis of Vzz holds 1.81 electrons, and the two across it 1.85 each on average; Cl3's p orbital along the axis of Vzz holds 1.81 electrons, and the two across it 1.84 each on average. These counts move charge from anions to cations, so they compare only between sites with like neighbours, and to about 0.03 electron. In our tests an imbalance of under 0.2 electron followed the gradient poorly.", "Where the asymmetry is near 1, Vzz's sign and axis say little."]}, "run_times": {"this_property": ["r²SCAN+rVV10 single point with electric field gradients (20 atoms, 60 k-points): 27 s on 16 vCPUs (Intel Xeon).", "r²SCAN+rVV10 single point (20 atoms, 60 k-points): 50 s on 16 vCPUs (Intel Xeon).", "Together these used 21 vCPU-minutes."]}}